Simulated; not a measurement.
{"formula": "BaRu(BO3)2", "space_group": "R-3", "property": "magnetic ground state among collinear orders", "method": {"name": "r²SCAN", "program": "dft", "known_error": "On insulators without a U in our tests, it told rightly whether a magnet has a net moment or is an antiferromagnet in 124 of 135, missed measured ordered moments by 0.4 μB on average, and gave an order to 9 of 22 that really have none. Its competing phases and elements may have used any of our builds. Put on one zero, their energies agreed within 0.13 meV per atom in nine of ten, but about one magnetic run in fifty ended in another state."}, "notes": ["The moments are spins alone, and a site's is that within a sphere whose radius is about 0.4 of its atom's shortest bond. That holds only a third to three quarters of a 4d or 5d ion's spin."], "caution": "Some of these results are doubtful; see the notes after them.", "values": {"magnetic_order": "antiferromagnetic", "kind_of_order_is_decided_in_this_method": false, "net_moment_μB_per_formula_unit": 0.0, "site_moments_μB": {"Ru": [1.16, -1.16], "O": [0.05, -0.05]}, "list_of_orders": [{"order": "the ground state's order (spins opposed in none of the Ru–Ru pairs at 5.01 Å and all at 6.39 Å)", "energy_meV_per_magnetic_atom": -0.9}, {"order": "spins opposed in none of the Ru–Ru pairs at 5.01 Å and half at 6.39 Å", "energy_meV_per_magnetic_atom": -0.4}, {"order": "parallel spins", "energy_meV_per_magnetic_atom": 0}, {"order": "spins opposed in 1/3 of the Ru–Ru pairs at 5.01 Å and 5/6 at 6.39 Å", "energy_meV_per_magnetic_atom": 4.6}]}, "structure": {"cell": {"a": 5.014, "c": 17.075}, "sites": [["Ba", "3a", 0, 0, 0], ["Ru", "3b", 0, 0, 0.5], ["B", "6c", 0, 0, 0.2288], ["O", "18f", 0.0296, 0.4406, 0.9009]], "relaxed_in": "r²SCAN", "starting_structure": "a calculated one from the Alexandria database"}, "ground_state": {"method": "r²SCAN", "program": "dft", "energy_above_hull_meV_per_atom": 71}, "notes_on_the_results": {"notes": ["By their coarse meshes of k-points, the list's energies can be several meV off.", "The magnetic order is undecided, since the lowest states are too close to rank with confidence. One of them has a net moment of 2.0 μB per formula unit, and the values are for another. Spins are parallel out to 5.01 Å, and opposed in all of the Ru–Ru pairs at 6.39 Å and in all at 8.12 Å. The spins form alternating (001) layers, 5.7 Å apart.", "This is the lowest state found from seven collinear starts. The list's distances and energies, per Ru, are from rougher runs with fewer k-points, on the structure relaxed from parallel spins. With the full k-points, and relaxed only where that promised a gain, this state lies 0.9 meV per Ru below parallel spins. Relaxing this order promised next to no gain, so its structure is the one to which the parallel start relaxed. The gap depends on the order: in r²SCAN and on the same k-points, another state, with a net moment of 2.0 μB per formula unit, has a gap that is 0.07 eV narrower. The list leaves out further states, from +8.9 up.", "Without a U, the gap in r²SCAN of a compound with moments on an open d shell can be several times too narrow.", "The ground state leaves out spin–orbit coupling, which is strong on Ru, and can change or remove the moments, and with them the order and any gap."]}}